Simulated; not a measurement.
{"formula": "MgCo2(PO4)2", "space_group": "P2_1/c", "property": "phonon spectrum", "method": {"name": "harmonic phonons by finite displacements in r²SCAN+U", "program": "The DFT code for the forces and phonopy 4.13 for the interpolation, with our own scripts for the force constants and sums", "known_error": "In our tests of r²SCAN on magnetic insulators, mostly with a U, the highest optical frequency at Γ, without any longitudinal shift, was typically 1% from the measured one and at worst 35% (17 crystals), and the entropy, which lacks the spins' part, up to 22% too low (4)."}, "notes": ["The force constants are from frozen waves at 8 distinct wavevectors, on a superlattice that is at least 10 Å across.", "The LO–TO splitting is from Born charges and ε∞ found by perturbation theory with PBEsol+U, on the crystal as relaxed in PBEsol+U, with a U of 3.32 eV on Co, so the longitudinal modes and the highest frequency are less sure than the rest.", "The optical frequencies at Γ are without the shift of the longitudinal modes.", "The sums over the modes are given whether or not the crystal survives to each temperature, and leave out anharmonicity, thermal expansion and the spins' part.", "An instability between the calculated wavevectors could be missed, as could a weak one to a uniform strain.", "The Debye temperature is that of a Debye spectrum with the same mean frequency, and can lie far from the usual one, which rests on the sound waves.", "The dispersion's lines are in the reciprocal axes of the conventional cell, and run from Γ up to the wave that doubles the primitive cell. A point with * is interpolated, which is least sure for the lowest branches, and can make a real mode imaginary. At ζ = 0 the longitudinal modes have their shift for that direction.", "Wavevectors q are in the reciprocal axes of the conventional cell.", "The remaining notes are on the crystal's structure and ground state.", "In our tests on oxides, the gap in r²SCAN with a U missed measured ones by 0.5 eV on average, and was about as often too wide as too narrow.", "r²SCAN+U can choose the wrong magnetic order, or give one to a crystal that really has none."], "values": {"has_imaginary_modes": false, "highest_frequency_cm-1": 1170, "optical_frequencies_at_gamma_cm-1": [86, 101, 107, 117, 118, 135, 140, 149, 155, 158, 159, 182, 192, 193, 210, 211, 216, 222, 230, 239, 243, 245, 259, 262, 270, 273, 285, 287, 297, 297, 305, 311, 318, 330, 332, 337, 343, 395, 396, 445, 452, 453, 457, 476, 486, 503, 509, 554, 555, 556, 563, 594, 600, 601, 610, 614, 620, 629, 639, 958, 963, 967, 973, 989, 1010, 1018, 1036, 1039, 1052, 1059, 1064, 1073, 1080, 1088, 1120], "highest_longitudinal_frequency_at_gamma_cm-1": 1169, "frequencies_at_zone_boundary_cm-1": {"q = (1/2, 0, 0)": [46, 68, 108, 117, 125, 126, 131, 141, 142, 153, 155, 158, 166, 182, 183, 196, 197, 202, 209, 220, 234, 240, 248, 250, 252, 262, 267, 269, 270, 273, 275, 287, 300, 305, 310, 324, 339, 355, 356, 358, 377, 389, 432, 459, 461, 472, 486, 489, 490, 512, 552, 553, 564, 566, 586, 597, 605, 609, 611, 619, 625, 651, 963, 964, 965, 969, 990, 993, 1017, 1025, 1043, 1043, 1061, 1068, 1104, 1117, 1150, 1166], "q = (0, 1/2, 0)": [58, 58, 69, 69, 96, 96, 131, 131, 132, 132, 154, 154, 164, 164, 170, 170, 194, 194, 212, 212, 234, 234, 242, 242, 252, 252, 268, 268, 279, 279, 294, 294, 304, 304, 309, 309, 337, 337, 347, 347, 411, 411, 451, 451, 455, 455, 481, 481, 501, 501, 555, 555, 562, 562, 601, 601, 613, 613, 624, 624, 632, 632, 963, 963, 970, 970, 1013, 1013, 1036, 1036, 1055, 1055, 1066, 1066, 1093, 1093, 1098, 1098], "q = (0, 0, 1/2)": [63, 63, 74, 74, 104, 104, 115, 115, 138, 138, 150, 150, 153, 153, 177, 177, 194, 194, 208, 208, 224, 224, 234, 234, 267, 267, 279, 279, 287, 287, 298, 298, 308, 308, 319, 319, 328, 328, 347, 347, 396, 396, 450, 450, 454, 454, 484, 484, 500, 500, 553, 553, 561, 561, 597, 597, 609, 609, 623, 623, 641, 641, 960, 960, 972, 972, 996, 996, 1035, 1035, 1052, 1052, 1065, 1065, 1086, 1086, 1130, 1130], "q = (0, 1/2, 1/2)": [65, 65, 92, 92, 107, 107, 114, 114, 143, 143, 145, 145, 158, 158, 168, 168, 195, 195, 213, 213, 218, 218, 250, 250, 260, 260, 265, 265, 279, 279, 292, 292, 306, 306, 314, 314, 341, 341, 344, 344, 406, 406, 450, 450, 456, 456, 483, 483, 493, 493, 553, 553, 562, 562, 602, 602, 605, 605, 632, 632, 636, 636, 966, 966, 968, 968, 998, 998, 1039, 1039, 1055, 1055, 1061, 1061, 1095, 1095, 1114, 1114], "q = (1/2, 1/2, 0)": [71, 71, 103, 103, 123, 123, 131, 131, 141, 141, 156, 156, 175, 175, 190, 190, 207, 207, 227, 227, 241, 241, 246, 246, 252, 252, 275, 275, 280, 280, 285, 285, 291, 291, 302, 302, 349, 349, 357, 357, 378, 378, 443, 443, 472, 472, 486, 486, 508, 508, 554, 554, 563, 563, 594, 594, 606, 606, 610, 610, 641, 641, 963, 963, 967, 967, 988, 988, 1024, 1024, 1038, 1038, 1061, 1061, 1132, 1132, 1140, 1140], "q = (1/2, 0, 1/2)": [91, 91, 106, 106, 121, 121, 143, 143, 152, 152, 166, 166, 171, 171, 186, 186, 201, 201, 209, 209, 232, 232, 243, 243, 254, 254, 265, 265, 279, 279, 288, 288, 294, 294, 318, 318, 346, 346, 359, 359, 381, 381, 444, 444, 468, 468, 483, 483, 505, 505, 557, 557, 562, 562, 597, 597, 607, 607, 619, 619, 636, 636, 960, 960, 970, 970, 990, 990, 1028, 1028, 1039, 1039, 1063, 1063, 1110, 1110, 1159, 1159], "q = (1/2, 1/2, 1/2)": [103, 103, 108, 108, 114, 114, 130, 130, 145, 145, 160, 160, 186, 186, 189, 189, 198, 198, 211, 211, 230, 230, 245, 245, 258, 258, 271, 271, 278, 278, 285, 285, 302, 302, 304, 304, 347, 347, 354, 354, 380, 380, 445, 445, 467, 467, 494, 494, 504, 504, 557, 557, 563, 563, 590, 590, 605, 605, 628, 628, 630, 630, 959, 959, 970, 970, 990, 990, 1029, 1029, 1034, 1034, 1061, 1061, 1130, 1130, 1141, 1141]}, "dispersion_cm-1": {"(ζ, 0, 0)": {"ζ = 0": [0, 0, 0, 86, 101, 107, 117, 119, 135, 140, 149, 155, 158, 159, 181, 192, 194, 210, 211, 216, 222, 230, 239, 243, 245, 259, 262, 273, 282, 285, 288, 297, 297, 305, 318, 330, 331, 337, 343, 360, 395, 409, 445, 452, 453, 462, 476, 486, 503, 513, 555, 556, 563, 565, 594, 601, 601, 610, 614, 620, 632, 639, 958, 963, 968, 973, 989, 1012, 1018, 1036, 1052, 1053, 1059, 1073, 1080, 1088, 1120, 1162], "ζ = 1/4*": [41, 64, 103, 105, 120, 122, 133, 138, 141, 150, 157, 160, 160, 170, 171, 176, 190, 195, 212, 215, 224, 227, 235, 250, 258, 263, 264, 273, 276, 279, 285, 291, 292, 301, 317, 330, 337, 342, 354, 357, 386, 401, 442, 453, 460, 461, 481, 485, 498, 511, 556, 558, 561, 563, 591, 602, 605, 608, 611, 625, 625, 647, 959, 963, 970, 970, 991, 999, 1017, 1038, 1043, 1051, 1065, 1073, 1085, 1097, 1136, 1163], "ζ = 1/2": [46, 68, 108, 117, 125, 126, 131, 141, 142, 153, 155, 158, 166, 182, 183, 196, 197, 202, 209, 220, 234, 240, 248, 250, 252, 262, 267, 269, 270, 273, 275, 287, 300, 305, 310, 324, 339, 355, 356, 358, 377, 389, 432, 459, 461, 472, 486, 489, 490, 512, 552, 553, 564, 566, 586, 597, 605, 609, 611, 619, 625, 651, 963, 964, 965, 969, 990, 993, 1017, 1025, 1043, 1043, 1061, 1068, 1104, 1117, 1150, 1166]}, "(0, ζ, 0)": {"ζ = 0": [0, 0, 0, 87, 101, 107, 117, 118, 136, 140, 149, 155, 158, 159, 182, 193, 194, 210, 211, 216, 222, 231, 239, 243, 245, 259, 270, 273, 282, 287, 291, 297, 297, 305, 311, 318, 330, 332, 343, 347, 396, 424, 445, 453, 453, 457, 476, 486, 504, 509, 554, 555, 556, 568, 600, 601, 610, 614, 620, 620, 629, 640, 962, 963, 967, 973, 1010, 1018, 1036, 1039, 1047, 1059, 1064, 1067, 1073, 1088, 1093, 1120], "ζ = 1/4*": [31, 36, 57, 83, 99, 101, 108, 123, 133, 145, 155, 156, 158, 163, 178, 181, 188, 204, 211, 216, 226, 236, 238, 242, 247, 259, 270, 271, 280, 283, 289, 298, 302, 303, 309, 315, 333, 339, 340, 349, 401, 420, 447, 453, 454, 456, 477, 484, 501, 506, 554, 555, 558, 566, 600, 602, 611, 614, 621, 622, 630, 637, 962, 965, 966, 973, 1011, 1016, 1035, 1038, 1050, 1058, 1065, 1067, 1080, 1090, 1094, 1114], "ζ = 1/2": [58, 58, 69, 69, 96, 96, 131, 131, 132, 132, 154, 154, 164, 164, 170, 170, 194, 194, 212, 212, 234, 234, 242, 242, 252, 252, 268, 268, 279, 279, 294, 294, 304, 304, 309, 309, 337, 337, 347, 347, 411, 411, 451, 451, 455, 455, 481, 481, 501, 501, 555, 555, 562, 562, 601, 601, 613, 613, 624, 624, 632, 632, 963, 963, 970, 970, 1013, 1013, 1036, 1036, 1055, 1055, 1066, 1066, 1093, 1093, 1098, 1098]}, "(0, 0, ζ)": {"ζ = 0": [0, 0, 0, 86, 101, 107, 117, 118, 135, 140, 149, 155, 158, 159, 181, 192, 194, 210, 211, 216, 222, 230, 239, 243, 245, 259, 262, 273, 285, 285, 297, 297, 305, 311, 318, 330, 330, 336, 337, 343, 395, 398, 445, 452, 453, 462, 476, 486, 503, 509, 555, 556, 556, 563, 594, 601, 610, 612, 614, 620, 639, 643, 958, 963, 971, 973, 989, 1018, 1020, 1036, 1052, 1059, 1060, 1073, 1080, 1088, 1120, 1127], "ζ = 1/4*": [34, 39, 62, 81, 101, 102, 109, 123, 133, 144, 149, 151, 155, 164, 174, 190, 196, 198, 205, 214, 225, 227, 232, 236, 261, 265, 268, 278, 282, 291, 296, 298, 309, 309, 318, 326, 328, 329, 341, 348, 395, 398, 447, 452, 452, 460, 479, 486, 501, 505, 553, 554, 559, 562, 594, 602, 604, 613, 619, 622, 640, 642, 959, 962, 972, 973, 990, 1007, 1025, 1043, 1047, 1057, 1061, 1071, 1077, 1091, 1125, 1129], "ζ = 1/2": [63, 63, 74, 74, 104, 104, 115, 115, 138, 138, 150, 150, 153, 153, 177, 177, 194, 194, 208, 208, 224, 224, 234, 234, 267, 267, 279, 279, 287, 287, 298, 298, 308, 308, 319, 319, 328, 328, 347, 347, 396, 396, 450, 450, 454, 454, 484, 484, 500, 500, 553, 553, 561, 561, 597, 597, 609, 609, 623, 623, 641, 641, 960, 960, 972, 972, 996, 996, 1035, 1035, 1052, 1052, 1065, 1065, 1086, 1086, 1130, 1130]}}, "density_of_states": {"bin_width_cm-1": 100, "percent_of_modes": [4, 18, 20, 11, 9, 9, 8, 0, 0, 7, 9, 4]}, "mean_frequency_cm-1": 475, "mean_frequency_by_element_cm-1": {"Mg": 297, "Co": 215, "P": 646, "O": 519}, "debye_temperature_of_the_mean_frequency_K": 911, "widest_gap_cm-1": 306, "branch_groups": [{"branches": 40, "range_cm-1": [0, 362], "kinetic_energy_percent": {"O": 51, "Co": 28, "Mg": 11}}, {"branches": 2, "range_cm-1": [376, 424], "kinetic_energy_percent": {"Mg": 46, "O": 40}}, {"branches": 8, "range_cm-1": [432, 513], "kinetic_energy_percent": {"O": 87}}, {"branches": 4, "range_cm-1": [550, 568], "kinetic_energy_percent": {"O": 67, "P": 29}}, {"branches": 8, "range_cm-1": [586, 652], "kinetic_energy_percent": {"O": 78, "P": 19}}, {"branches": 4, "range_cm-1": [958, 973], "kinetic_energy_percent": {"O": 90}}, {"branches": 12, "range_cm-1": [988, 1170], "kinetic_energy_percent": {"O": 62, "P": 37}}], "zero_point_energy_meV_per_atom": 88.3, "vibrational_free_energy_meV_per_atom": {"50 K": 88, "100 K": 87, "200 K": 80, "298 K": 66, "600 K": -8, "1000 K": -158}, "vibrational_entropy_J_per_K_mol_atoms": {"50 K": 0.9, "100 K": 3.7, "200 K": 10.4, "298 K": 16.3, "600 K": 29.9, "1000 K": 41.5}, "isochoric_heat_capacity_J_per_K_mol_atoms": {"50 K": 2.1, "100 K": 6.6, "200 K": 12.9, "298 K": 16.6, "600 K": 21.7, "1000 K": 23.6}, "isochoric_specific_heat_at_298_K_J_per_g_K": 0.65, "mean_on_site_force_constant_N_per_m": {"Mg": 144, "Co": 209, "P": 1016, "O": 350}, "rms_displacement_along_one_axis_at_298_K_Å": {"Mg": 0.084, "Co": 0.083, "P": 0.071, "O": 0.093}, "rms_displacement_along_one_axis_at_0_K_Å": {"Mg": 0.053, "Co": 0.042, "P": 0.04, "O": 0.058}, "rms_displacement_by_axis_at_298_K_Å": {"Mg": {"a": 0.079, "b": 0.079, "c": 0.085}, "Co": {"a": 0.082, "b": 0.075, "c": 0.083}, "P": {"a": 0.067, "b": 0.07, "c": 0.075}, "O": {"a": 0.094, "b": 0.087, "c": 0.096}}}, "structure": {"cell": {"a": 5.08, "b": 8.299, "c": 8.801, "beta": 120.46}, "sites": [["Mg", "2a", 0, 0, 0], ["Co", "4e", 0.0242, 0.1405, 0.6163], ["P", "4e", 0.3394, 0.6941, 0.3012], ["O", "4e", 0.1909, 0.6369, 0.7415], ["O", "4e", 0.196, 0.5791, 0.141], ["O", "4e", 0.2608, 0.6388, 0.4394], ["O", "4e", 0.3139, 0.1948, 0.1221]], "relaxed_in": "r²SCAN+U (U = 2.3 eV on Co)", "starting_structure": "a calculated one from the Materials Project"}, "ground_state": {"method": "r²SCAN+U", "program": "dft", "energy_above_hull_meV_per_atom": 0, "magnetic_order": "antiferromagnetic"}, "notes_on_the_results": {"notes": ["The zone's boundary is listed only where a wave doubles the cell. The softest mode there has 41% of its kinetic energy on Co, 41% on O and 15% on P, and moves the atoms mostly along c. O moves furthest.", "The forces are those of its calculated antiferromagnetic order at 0 K."]}, "run_times": {"this_property": ["r²SCAN+U single point, 186 runs (spin-polarised): from 21 s (52 atoms, 16 k-points) to 1.8 min (104 atoms, 8 k-points) on 16 vCPUs, summing to 2.9 h.", "PBEsol+U single point, 3 runs (52 atoms, spin-polarised): from 12 s (16 k-points) to 32 s (72 k-points) on 16 vCPUs (AMD EPYC), summing to 57 s.", "PBEsol+U search for the lowest filling of the orbitals (52 atoms, 6 k-points, spin-polarised, light settings): 1.7 min on 4 vCPUs (AMD EPYC).", "PBEsol+U relaxation (52 atoms, 16 k-points, spin-polarised, 6 steps): 22 s on 16 vCPUs (AMD EPYC).", "PBEsol+U single point with band energies, 2 runs (52 atoms, 72 k-points, spin-polarised): 73 s (bands at 70 k-points) and 90 s (bands at 77 k-points) on 16 vCPUs (AMD EPYC).", "PBEsol+U DFPT permittivity and Born charges with their ground state (52 atoms, 16 k-points, further k-points of its own for the field's response, spin-polarised): 3.0 min on 16 vCPUs (AMD EPYC).", "phonopy, phonon spectrum and thermal properties from given force constants (26 atoms): 7 s on 4 vCPUs (AMD EPYC).", "phonopy, phonon density of states from given force constants (26 atoms): 3 s on 4 vCPUs (AMD EPYC).", "phonopy, phonon dispersion from given force constants (26 atoms): 2 s on 4 vCPUs (AMD EPYC).", "Together these used 48 vCPU-hours."]}}